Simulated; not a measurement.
{"material": "LaSn₃ on AlGaN₂(10-10)", "family": "contacts to nitride semiconductors", "design": {"semiconductor": "AlGaN2", "face": "(10-10)", "contact": "LaSn3"}, "name": "LaSn₃ on AlGaN₂(10-10)", "semiconductor": "AlGaN2", "semiconductor_face": "(10-10)", "contact": "LaSn3", "contact_structure": "relaxed from COD 5910073", "contact_space_group": "Pm-3m", "spin": "none, so any magnetic order is left out", "terminating_element": null, "segregated_element": null, "method": "Periodic cells of alternating semiconductor and contact, each with two interfaces and its own orientation of the contact, which takes the strain. The learned potential PET-MAD chose each cell's endings and arrangement. Our DFT code then relaxed all but the semiconductor's middle in r²SCAN (PAW, 480 eV). A barrier joins r²SCAN's Fermi level to the bulk's HSE06 band edges through the electrostatic potential in that middle, with spin–orbit coupling in the valence edge. It is the named face's, and the interface energy is the mean of that face's and the opposite one's. The interface energy is against the bulk semiconductor and the strained contact, whose strain energy is the learned potential's, at the chemical potentials given, which are in the middle of any range that is left free, and against the pure element for any added atoms. That with no reservoir has each cell at the potentials that favour it least, of those that the two crystals allow with the difference between the two mixed elements held as given. A relaxation has settled once its forces are under 0.12 eV/Å and the next step promises under 0.03 eV, or once they are under 0.35 eV/Å and two steps have gained under 0.03 eV.", "check_against_measurements": {"summary": "This method failed its comparison with measurements on such contacts. Against published electron barriers of 13 contacts on GaN and AlN, it was 1.16 eV off (root mean square), though studies of n-type and p-type layers differ by more than that among themselves. Within one study, the difference between two contacts was 1.00 eV off, which is worse than the 0.42 eV of predicting none. AlGaN₂, BN, most compounds and interface energies are unchecked. That comparison came before the search was made to favour stoichiometric faces, and a rerun of most of its cases was still worse than predicting none. The calculated gaps of GaN and AlN are 3.15 and 5.61 eV, against a measured 3.43 (Liu et al., MRS Proceedings) and 6.02 (Physical Review B 82, 075208, 2010). So these values are this method's, and aren't known to be a real contact's.", "properties": {}}, "notes": ["with one cell, the barrier is that of the arrangement found, and another search could give a different one", "this face is nonpolar, but the ordered crystal's two sides differ, so the barrier is one side's, and is rough, as the potential's slope in the semiconductor's middle is followed in a straight line to the face", "every interface is clean and at 0 K; the search lets the outer 3 to 4 Å of each crystal mix, which for a reactive metal can take up most or all of the contact, as that may be only 11 Å thick", "the search is short and can miss the lowest arrangement, and the barriers have no image lowering or band bending", "the k-mesh is shifted to leave out the zone's centre, so states at a band's very edge aren't sampled; a negative barrier means that the Fermi level lies in the band, and its size is rough", "VASP supplied the band edges' small steps from the k-mesh to the true extrema, and the spin–orbit shift", "the two mixed elements' chemical potentials differ as the energies of formation of AlN and GaN do, or as nearly as the contact allows", "in choosing the cells, any more or less N than a stoichiometric face has was priced at whichever end of the semiconductor's range of chemical potentials favours it least", "AlGaN₂ is an ordered crystal, which stands for the alloy with equal parts"], "electron_barrier_eV": 1.88, "hole_barrier_eV": 2.3, "hse06_band_gap_eV": 4.18, "interface_energy_J_per_m2": 0.67, "interface_energy_with_no_reservoir_J_per_m2": 1.36, "values_are": "means over the cells", "cells_without_a_result": 0, "barrier_standard_error_eV": 0.27, "barrier_standard_error_is": "from the 0.27 eV by which such a contact's cells usually scatter", "chemical_potentials_against_the_elements_eV": {"Al": -2.6, "Ga": -0.65, "N": -0.65, "La": -1.31, "Sn": -0.44}, "cells": [{"contact_face": "(100)", "contact_strains_percent": [6.2, -1.7], "area_angstrom2": 48.1, "formula": "Al26Ga27La9N54Sn19", "electron_barrier_eV": 1.88, "hole_barrier_eV": 2.3, "interface_energy_J_per_m2": 0.67, "rough_electron_barrier_at_the_opposite_face_eV": 1.69, "k_mesh": [6, 4, 1], "largest_force_eV_per_angstrom": 0.081, "relaxation_settled": true, "thickest_mixed_layer_angstrom": 0.0, "contact_atoms": 28, "contact_atoms_over_3.6_angstrom_from_the_semiconductors": 20, "structure_from_the_learned_potential": {"lattice_angstrom": [[0.0, 5.098, 0.0], [-9.436, 0.0, 0.0], [2.811, 2.501, 41.167]], "species": ["Sn", "Sn", "Sn", "Sn", "Sn", "La", "La", "La", "N", "N", "N", "Al", "Al", "Ga", "Ga", "Ga", "N", "N", "N", "Al", "N", "N", "Al", "N", "Al", "N", "N", "N", "Ga", "Ga", "Ga", "Al", "N", "Al", "N", "Al", "N", "Ga", "N", "Ga", "N", "Ga", "N", "Al", "N", "Al", "N", "Al", "N", "Ga", "N", "Ga", "N", "Ga", "N", "Al", "N", "Al", "N", "Al", "N", "Ga", "N", "Ga", "N", "Ga", "N", "Al", "N", "Al", "N", "Al", "N", "Ga", "N", "Ga", "N", "Ga", "N", "Al", "N", "Al", "N", "Al", "N", "Ga", "N", "Ga", "N", "Ga", "N", "Al", "Al", "Al", "N", "N", "N", "N", "N", "N", "Ga", "Ga", "Ga", "Al", "Al", "N", "Al", "N", "N", "N", "N", "N", "Ga", "Ga", "Ga", "La", "La", "Sn", "Sn", "Sn", "Sn", "Sn", "Sn", "Sn", "Sn", "La", "La", "Sn", "Sn", "Sn", "Sn", "Sn", "Sn", "La", "La"], "cartesian_positions_angstrom": [[-1.571, 3.634, -16.038], [-8.371, 0.439, -15.811], [-4.217, 0.442, -15.809], [-6.289, 3.272, -15.718], [-1.575, 0.437, -13.7], [-3.693, 2.906, -13.62], [-8.884, 2.905, -13.618], [-6.292, 0.226, -12.094], [-6.293, 2.9, -11.657], [-3.153, 3.211, -11.358], [-9.429, 3.211, -11.358], [-3.068, 5.056, -11.192], [-0.078, 5.057, -11.19], [-4.751, 2.552, -10.469], [-7.831, 2.552, -10.466], [-1.573, 2.548, -10.461], [-4.619, 0.6, -10.434], [-7.963, 0.6, -10.433], [-1.573, 0.611, -10.336], [-4.72, 5.106, -8.629], [-4.734, 3.211, -8.661], [-7.849, 3.211, -8.66], [-7.861, 5.106, -8.629], [-1.573, 3.211, -8.634], [-1.573, 5.102, -8.539], [-6.291, 0.585, -7.734], [-9.423, 0.58, -7.696], [-3.16, 0.58, -7.696], [-3.155, 2.545, -7.727], [-9.428, 2.545, -7.726], [-6.291, 2.548, -7.721], [-6.29, 0.011, -5.902], [-6.291, 3.212, -5.914], [-3.15, 0.006, -5.884], [-3.148, 3.21, -5.914], [-9.431, 0.006, -5.884], [-9.434, 3.21, -5.914], [-7.864, 2.55, -4.994], [-7.864, 0.584, -4.994], [-4.718, 2.55, -4.994], [-4.718, 0.584, -4.994], [-1.573, 2.55, -4.994], [-1.573, 0.584, -4.994], [-4.718, 0.012, -3.178], [-4.718, 3.217, -3.178], [-1.573, 0.012, -3.178], [-1.573, 3.217, -3.178], [-7.864, 0.012, -3.178], [-7.864, 3.217, -3.178], [-6.291, 2.55, -2.27], [-6.291, 0.584, -2.27], [-3.145, 2.55, -2.27], [-3.145, 0.584, -2.27], [-9.436, 2.55, -2.27], [-9.436, 0.584, -2.27], [-3.145, 0.012, -0.454], [-3.145, 3.217, -0.454], [-9.436, 0.012, -0.454], [-9.436, 3.217, -0.454], [-6.291, 0.012, -0.454], [-6.291, 3.217, -0.454], [-4.718, 2.55, 0.454], [-4.718, 0.584, 0.454], [-1.573, 2.55, 0.454], [-1.573, 0.584, 0.454], [-7.864, 2.55, 0.454], [-7.864, 0.584, 0.454], [-1.573, 0.012, 2.27], [-1.573, 3.217, 2.27], [-7.864, 0.012, 2.27], [-7.864, 3.217, 2.27], [-4.718, 0.012, 2.27], [-4.718, 3.217, 2.27], [-3.145, 2.55, 3.178], [-3.145, 0.584, 3.178], [-9.436, 2.55, 3.178], [-9.436, 0.584, 3.178], [-6.291, 2.55, 3.178], [-6.291, 0.584, 3.178], [-9.436, 0.012, 4.994], [-9.436, 3.217, 4.994], [-6.291, 0.012, 4.994], [-6.291, 3.217, 4.994], [-3.145, 0.012, 4.994], [-3.145, 3.217, 4.994], [-1.571, 2.552, 5.899], [-1.572, 0.587, 5.911], [-7.866, 2.553, 5.897], [-7.867, 0.589, 5.896], [-4.718, 2.551, 5.892], [-4.716, 0.589, 5.897], [-7.874, 5.112, 7.692], [-4.706, 5.113, 7.697], [-1.57, 5.115, 7.723], [-4.719, 3.218, 7.723], [-1.566, 3.219, 7.731], [-7.872, 3.216, 7.736], [-6.294, 0.59, 8.566], [-3.147, 0.588, 8.627], [-9.427, 0.585, 8.631], [-3.143, 2.547, 8.609], [-6.29, 2.547, 8.608], [-0.007, 2.549, 8.642], [-6.312, 5.115, 10.339], [-9.392, 5.123, 10.448], [-3.147, 3.231, 10.438], [-3.156, 5.127, 10.454], [-6.294, 3.226, 10.476], [-0.011, 3.225, 10.512], [-4.771, 0.599, 11.275], [-1.556, 0.614, 11.308], [-7.808, 0.577, 11.329], [-4.701, 2.539, 11.33], [-7.865, 2.492, 11.344], [-1.613, 2.561, 11.384], [-5.901, 0.319, 13.388], [-1.105, 0.302, 13.622], [-3.441, 2.934, 13.832], [-8.191, 2.942, 14.086], [-3.528, 0.471, 15.877], [-8.166, 0.49, 15.996], [-5.828, 2.915, 16.002], [-1.103, 2.88, 16.088], [-8.195, 2.921, 18.374], [-3.466, 2.892, 18.36], [-5.802, 0.326, 18.318], [-1.155, 0.318, 18.327], [-8.198, 0.653, 20.643], [-3.474, 0.568, 20.669], [-5.838, 2.926, 20.645], [-1.119, 2.924, 20.647], [-8.196, 3.0, 22.853], [-3.479, 2.881, 22.945], [-5.786, 0.292, 22.974], [-1.169, 0.291, 22.978]]}, "structure_relaxed_in_r2scan": {"lattice_angstrom": [[0.0, 5.098, 0.0], [-9.436, 0.0, 0.0], [2.819, 2.384, 41.442]], "species": ["Sn", "Sn", "Sn", "Sn", "Sn", "La", "La", "La", "N", "N", "N", "Al", "Al", "Ga", "Ga", "Ga", "N", "N", "N", "Al", "N", "N", "Al", "N", "Al", "N", "N", "N", "Ga", "Ga", "Ga", "Al", "N", "Al", "N", "Al", "N", "Ga", "N", "Ga", "N", "Ga", "N", "Al", "N", "Al", "N", "Al", "N", "Ga", "N", "Ga", "N", "Ga", "N", "Al", "N", "Al", "N", "Al", "N", "Ga", "N", "Ga", "N", "Ga", "N", "Al", "N", "Al", "N", "Al", "N", "Ga", "N", "Ga", "N", "Ga", "N", "Al", "N", "Al", "N", "Al", "N", "Ga", "N", "Ga", "N", "Ga", "N", "Al", "Al", "Al", "N", "N", "N", "N", "N", "N", "Ga", "Ga", "Ga", "Al", "Al", "N", "Al", "N", "N", "N", "N", "N", "Ga", "Ga", "Ga", "La", "La", "Sn", "Sn", "Sn", "Sn", "Sn", "Sn", "Sn", "Sn", "La", "La", "Sn", "Sn", "Sn", "Sn", "Sn", "Sn", "La", "La"], "cartesian_positions_angstrom": [[-1.577, 3.713, -16.075], [-8.432, 0.497, -15.941], [-4.15, 0.497, -15.953], [-6.294, 3.386, -15.792], [-1.575, 0.5, -13.692], [-3.71, 2.947, -13.676], [-8.881, 2.949, -13.673], [-6.292, 0.214, -12.079], [-6.291, 2.91, -11.631], [-3.161, 3.216, -11.366], [-9.421, 3.217, -11.365], [-3.065, 5.068, -11.214], [-0.08, 5.07, -11.215], [-4.747, 2.55, -10.474], [-7.834, 2.551, -10.474], [-1.573, 2.56, -10.476], [-4.618, 0.597, -10.424], [-7.963, 0.597, -10.423], [-1.572, 0.613, -10.327], [-4.719, 5.105, -8.635], [-4.732, 3.21, -8.649], [-7.85, 3.21, -8.649], [-7.862, 5.105, -8.635], [-1.573, 3.211, -8.63], [-1.572, 5.103, -8.545], [-6.291, 0.586, -7.727], [-9.424, 0.582, -7.689], [-3.158, 0.582, -7.689], [-3.153, 2.544, -7.732], [-9.429, 2.544, -7.732], [-6.291, 2.546, -7.724], [-6.291, 0.01, -5.908], [-6.291, 3.211, -5.906], [-3.15, 0.006, -5.889], [-3.147, 3.209, -5.908], [-9.431, 0.006, -5.889], [-9.434, 3.209, -5.908], [-7.864, 2.55, -4.994], [-7.864, 0.584, -4.994], [-4.718, 2.55, -4.994], [-4.718, 0.584, -4.994], [-1.573, 2.55, -4.994], [-1.573, 0.584, -4.994], [-4.718, 0.012, -3.178], [-4.718, 3.217, -3.178], [-1.573, 0.012, -3.178], [-1.573, 3.217, -3.178], [-7.864, 0.012, -3.178], [-7.864, 3.217, -3.178], [-6.291, 2.55, -2.27], [-6.291, 0.584, -2.27], [-3.145, 2.55, -2.27], [-3.145, 0.584, -2.27], [-9.436, 2.55, -2.27], [-9.436, 0.584, -2.27], [-3.145, 0.012, -0.454], [-3.145, 3.217, -0.454], [-9.436, 0.012, -0.454], [-9.436, 3.217, -0.454], [-6.291, 0.012, -0.454], [-6.291, 3.217, -0.454], [-4.718, 2.55, 0.454], [-4.718, 0.584, 0.454], [-1.573, 2.55, 0.454], [-1.573, 0.584, 0.454], [-7.864, 2.55, 0.454], [-7.864, 0.584, 0.454], [-1.573, 0.012, 2.27], [-1.573, 3.217, 2.27], [-7.864, 0.012, 2.27], [-7.864, 3.217, 2.27], [-4.718, 0.012, 2.27], [-4.718, 3.217, 2.27], [-3.145, 2.55, 3.178], [-3.145, 0.584, 3.178], [-9.436, 2.55, 3.178], [-9.436, 0.584, 3.178], [-6.291, 2.55, 3.178], [-6.291, 0.584, 3.178], [-9.436, 0.012, 4.994], [-9.436, 3.217, 4.994], [-6.291, 0.012, 4.994], [-6.291, 3.217, 4.994], [-3.145, 0.012, 4.994], [-3.145, 3.217, 4.994], [-1.57, 2.55, 5.907], [-1.571, 0.587, 5.901], [-7.866, 2.551, 5.904], [-7.867, 0.59, 5.884], [-4.717, 2.55, 5.9], [-4.714, 0.59, 5.886], [-7.875, 5.11, 7.691], [-4.699, 5.11, 7.697], [-1.567, 5.111, 7.726], [-4.713, 3.216, 7.715], [-1.562, 3.215, 7.722], [-7.869, 3.215, 7.724], [-6.291, 0.594, 8.542], [-3.141, 0.588, 8.614], [-9.425, 0.587, 8.618], [-3.136, 2.544, 8.623], [-6.288, 2.547, 8.613], [-0.003, 2.547, 8.652], [-6.306, 5.111, 10.32], [-9.391, 5.12, 10.452], [-3.14, 3.229, 10.428], [-3.148, 5.127, 10.46], [-6.294, 3.225, 10.453], [0.004, 3.221, 10.488], [-4.772, 0.595, 11.251], [-1.547, 0.609, 11.304], [-7.796, 0.576, 11.313], [-4.697, 2.547, 11.343], [-7.861, 2.5, 11.363], [-1.599, 2.578, 11.426], [-5.958, 0.326, 13.342], [-1.138, 0.312, 13.64], [-3.493, 2.945, 13.842], [-8.224, 2.93, 14.11], [-3.591, 0.501, 15.874], [-8.176, 0.481, 15.989], [-5.811, 2.934, 15.996], [-1.184, 2.897, 16.095], [-8.229, 2.921, 18.398], [-3.502, 2.921, 18.374], [-5.86, 0.329, 18.352], [-1.157, 0.328, 18.319], [-8.219, 0.825, 20.754], [-3.488, 0.757, 20.709], [-5.842, 2.948, 20.743], [-1.128, 2.962, 20.745], [-8.2, 3.0, 23.071], [-3.488, 2.911, 23.082], [-5.797, 0.316, 23.125], [-1.173, 0.312, 23.124]]}}], "notes_on_the_results": {"notes": ["the search could add or remove atoms at the chemical potentials given, as if from a reservoir, and the interface energy includes what that gained; had the two crystals been their only source, with pure elements left over or the alloy's proportions shifted, the same cells would give 1.36 J/m², or less if those elements reacted in turn"]}, "run_times": ["structure search with the learned potential PET-MAD (135 atoms): 554 s on 16 vCPUs (AMD EPYC).", "r²SCAN relaxation in our DFT code (135 atoms): 324 s on 16 vCPUs (Intel Xeon).", "r²SCAN single point in our DFT code (135 atoms): 1,052 s on 16 vCPUs (Intel Xeon)."]}